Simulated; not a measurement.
{"material": "amorphous Ti₀.₈Sc₀.₂O₁.₉ on InAs", "family": "amorphous insulators on silicon, germanium and other cubic channels", "design": {"channel": "InAs", "host": "Ti", "guest": "Sc", "share": 0.2, "nitrogen": 0}, "what": "one periodic stack of amorphous Ti₀.₈Sc₀.₂O₁.₉ and InAs(001), with two interfaces", "formula": "In48Sc10Ti40As40O107", "method": "A stack is periodic, with two abrupt interfaces on InAs(001), and has no native oxide, interlayer, hydrogen or fixed charge. Both of the channel's faces end in In. The insulator has just enough extra anions to take the electrons of the faces' cut bonds. The insulator was melted and quenched between the faces by the learned potential PET-MAD, with every mass set to 25 u, under restraints that keep the channel whole, its back bonds free of anions, the anions apart and the film unpolarised. Then r²SCAN relaxed it for up to about eight steps at one k-point, with the channel's inner planes held, and lined up the two sides by the potentials at their atoms. The insulator's edges are medians over 6 cells of the glass alone, which PET-MAD quenched and r²SCAN relaxed. They are from PBE0 with 1/ε∞ of exact exchange, in one snapshot of PET-MAD's zero-point and 300 K vibrations. The channel's edges are HSE06's at r²SCAN's lattice, with the valence edge raised as spin–orbit coupling raises r²SCAN's. The code is our DFT code, but for the channel's lattice and spin–orbit shift and the glass's ε∞, which are VASP's.", "check_against_measurements": {"summary": "This method failed its check, against internal photoemission from one group on 12 channels and photoemission from seven groups on silicon. Between channels, a change in the insulator's conduction edge over the channel's valence edge was 0.68 eV off (root mean square), where 0.5 was allowed and predicting no change gives 0.70. A change of insulator was 0.69 eV off for electrons, against 0.64, and 0.87 for holes, against 0.92. Without silica, both were about twice as far off as predicting no change. Against internal photoemission, the conduction edges of insulators other than silica lay 0.5 eV too low on silicon, on average, and 0.5 eV too high on germanium. Barriers for holes were 0.7 eV too high on average, and Al₂O₃'s and HfO₂'s on silicon 0.9 to 2.3 eV too high. Nine of the alloy channels weren't compared, SiGe among them. The channel's gap, which the barrier for electrons subtracts, is unchecked, as are the density, the permittivity and the bonds.", "properties": {}}, "caveats": ["The potential feels no long-range field, and it sets where the ions near the interface end up, and so the interface's dipole. Melting eight pairs again in r²SCAN moved their mean barriers by up to 0.7 eV, and the standard errors leave that out.", "A stack has a gap if r²SCAN gives it over 0.3 eV at its one k-point. The others are averaged in, and the mean is unsound if they are the majority.", "By our own rule, a cell is partly crystallised if its cations' strongest Bragg peak is over half a perfect crystal's. Glassy ones have 0.15 to 0.4 of it, and some lie between.", "The hybrid's gaps of these glasses can miss those of real films by about 2 eV either way. Silica's is 9.9 eV against a measured 8.9 (Afanas'ev and Stesmans, 2000)."], "this_stack": {"electron_barrier_ev": 1.992, "hole_barrier_ev": 2.544, "r2scan_gap_at_one_k_point_ev": 1.263}, "mean_of_all_stacks": {"electron_barrier_ev": 2.13, "hole_barrier_ev": 2.405, "percent_with_a_gap": 100.0}, "partly_crystallised": false, "strongest_bragg_peak_of_the_cations": 0.172, "mean_atom_of_the_channel_faces": {"bonds_to_insulator_anions": 2.5, "bonds_to_insulator_cations": 0.375, "bonds_along_the_face": 0.0, "share_with_under_four_bonds": 0.0}, "largest_force_left_ev_angstrom": 0.095, "quench_ps": 14.1, "structure_from_learned_potential": {"lattice_angstrom": [[12.219, 0.0, 0.0], [0.0, 12.219, 0.0], [0.0, 0.0, 31.053]], "sites_fractional": [["In", 0.0171, 0.0428, 0.4931], ["In", 0.2548, 0.2299, 0.4862], ["In", 0.0104, 0.464, 0.5043], ["In", 0.2569, 0.7675, 0.4986], ["In", 0.4802, 0.965, 0.496], ["In", 0.7547, 0.2748, 0.4851], ["In", 0.5014, 0.5153, 0.4868], ["In", 0.7345, 0.7467, 0.4993], ["As", 0.1324, 0.373, 0.4435], ["As", 0.3888, 0.114, 0.4411], ["As", 0.1287, 0.8875, 0.4471], ["As", 0.3687, 0.6362, 0.4403], ["As", 0.6284, 0.3922, 0.4383], ["As", 0.8726, 0.1304, 0.4407], ["As", 0.6246, 0.8694, 0.4433], ["As", 0.8862, 0.622, 0.4568], ["In", 0.0024, 0.2534, 0.3927], ["In", 0.2522, 1.0, 0.393], ["In", 0.0038, 0.7513, 0.3988], ["In", 0.2525, 0.5035, 0.3934], ["In", 0.5029, 0.2523, 0.3933], ["In", 0.7474, 0.9978, 0.3938], ["In", 0.5008, 0.7496, 0.3924], ["In", 0.7656, 0.5141, 0.3948], ["As", 0.125, 0.125, 0.3443], ["As", 0.375, 0.375, 0.3443], ["As", 0.125, 0.625, 0.3443], ["As", 0.375, 0.875, 0.3443], ["As", 0.625, 0.125, 0.3443], ["As", 0.875, 0.375, 0.3443], ["As", 0.625, 0.625, 0.3443], ["As", 0.875, 0.875, 0.3443], ["In", 0.0, 0.0, 0.2951], ["In", 0.25, 0.25, 0.2951], ["In", 0.0, 0.5, 0.2951], ["In", 0.25, 0.75, 0.2951], ["In", 0.5, 0.0, 0.2951], ["In", 0.75, 0.25, 0.2951], ["In", 0.5, 0.5, 0.2951], ["In", 0.75, 0.75, 0.2951], ["As", 0.125, 0.375, 0.2459], ["As", 0.375, 0.125, 0.2459], ["As", 0.125, 0.875, 0.2459], ["As", 0.375, 0.625, 0.2459], ["As", 0.625, 0.375, 0.2459], ["As", 0.875, 0.125, 0.2459], ["As", 0.625, 0.875, 0.2459], ["As", 0.875, 0.625, 0.2459], ["In", 0.0, 0.25, 0.1967], ["In", 0.25, 0.0, 0.1967], ["In", 0.0, 0.75, 0.1967], ["In", 0.25, 0.5, 0.1967], ["In", 0.5, 0.25, 0.1967], ["In", 0.75, 0.0, 0.1967], ["In", 0.5, 0.75, 0.1967], ["In", 0.75, 0.5, 0.1967], ["As", 0.125, 0.125, 0.1476], ["As", 0.375, 0.375, 0.1476], ["As", 0.125, 0.625, 0.1476], ["As", 0.375, 0.875, 0.1476], ["As", 0.625, 0.125, 0.1476], ["As", 0.875, 0.375, 0.1476], ["As", 0.625, 0.625, 0.1476], ["As", 0.875, 0.875, 0.1476], ["In", 0.0084, 0.9907, 0.0984], ["In", 0.2449, 0.2533, 0.0981], ["In", 0.0065, 0.4906, 0.0981], ["In", 0.2529, 0.7495, 0.0981], ["In", 0.4989, 0.0013, 0.0981], ["In", 0.7506, 0.2472, 0.0972], ["In", 0.502, 0.4961, 0.0995], ["In", 0.7531, 0.7497, 0.0972], ["As", 0.1391, 0.3855, 0.045], ["As", 0.3629, 0.1189, 0.0489], ["As", 0.1219, 0.8581, 0.0451], ["As", 0.3888, 0.6308, 0.0508], ["As", 0.6058, 0.3609, 0.0477], ["As", 0.893, 0.1275, 0.0527], ["As", 0.6307, 0.8849, 0.0491], ["As", 0.8712, 0.6074, 0.0519], ["In", 0.0353, 0.2325, 0.0014], ["In", 0.2424, 0.9909, 0.9986], ["In", 0.9944, 0.7174, 0.9996], ["In", 0.2633, 0.5396, 0.9933], ["In", 0.4439, 0.2729, 0.9984], ["In", 0.7604, 0.0142, 0.0041], ["In", 0.5413, 0.7272, 0.0041], ["In", 0.7358, 0.4882, 0.0042], ["Ti", 0.9062, 0.7026, 0.8763], ["O", 0.0486, 0.1064, 0.681], ["O", 0.8219, 0.2171, 0.8001], ["Ti", 0.4108, 0.3451, 0.5627], ["O", 0.5296, 0.0304, 0.6213], ["O", 0.7341, 0.7766, 0.6894], ["O", 0.7932, 0.8167, 0.7645], ["Ti", 0.2773, 0.5656, 0.5744], ["O", 0.4642, 0.3391, 0.7491], ["O", 0.1308, 0.1184, 0.7918], ["O", 0.1787, 0.306, 0.6346], ["Ti", 0.0673, 0.8716, 0.5832], ["O", 0.7132, 0.2053, 0.8888], ["O", 0.012, 0.203, 0.8566], ["O", 0.9917, 0.9754, 0.9178], ["Ti", 0.4125, 0.0554, 0.9137], ["O", 0.056, 0.6794, 0.8612], ["Ti", 0.0701, 0.3369, 0.8782], ["Ti", 0.8236, 0.3364, 0.755], ["O", 0.8846, 0.3488, 0.5247], ["Ti", 0.2493, 0.1158, 0.8307], ["Ti", 0.9337, 0.5032, 0.6866], ["O", 0.0016, 0.7275, 0.5734], ["Ti", 0.2958, 0.3808, 0.6629], ["Ti", 0.7582, 0.1593, 0.66], ["O", 0.8264, 0.0327, 0.6878], ["O", 0.9806, 0.7496, 0.9312], ["O", 0.7759, 0.9998, 0.9315], ["O", 0.3331, 0.3886, 0.9728], ["O", 0.7005, 0.4212, 0.8516], ["O", 0.9637, 0.8705, 0.7158], ["O", 0.6726, 0.6319, 0.9816], ["O", 0.1468, 0.555, 0.7942], ["Ti", 0.975, 0.5733, 0.7779], ["O", 0.2527, 0.2455, 0.8549], ["O", 0.108, 0.4556, 0.5612], ["O", 0.2845, 0.501, 0.7021], ["O", 0.3338, 0.4353, 0.6086], ["Ti", 0.8708, 0.8765, 0.9326], ["O", 0.1906, 0.8265, 0.9073], ["O", 0.5733, 0.5043, 0.9158], ["Ti", 0.9589, 0.9836, 0.6765], ["Ti", 0.989, 0.1588, 0.7981], ["O", 0.2866, 0.4075, 0.7938], ["O", 0.8786, 0.6188, 0.8252], ["O", 0.3959, 0.1965, 0.9361], ["O", 0.9785, 0.924, 0.5396], ["Ti", 0.5447, 0.4779, 0.863], ["Ti", 0.6185, 0.1302, 0.5765], ["O", 0.3203, 0.7499, 0.6975], ["O", 0.7027, 0.1708, 0.9811], ["O", 0.5535, 0.0251, 0.9051], ["Ti", 0.0687, 0.2487, 0.6998], ["O", 0.558, 0.7828, 0.5982], ["Ti", 0.0542, 0.1128, 0.9172], ["O", 0.409, 0.2941, 0.6675], ["O", 0.4727, 0.1182, 0.7053], ["O", 0.9431, 0.4068, 0.8826], ["Ti", 0.1659, 0.7121, 0.811], ["O", 0.7407, 0.0605, 0.6052], ["O", 0.5376, 0.7492, 0.7664], ["Ti", 0.8646, 0.24, 0.5684], ["Ti", 0.7844, 0.2407, 0.943], ["O", 0.4248, 0.7989, 0.5218], ["O", 0.4354, 0.5564, 0.8215], ["O", 0.3712, 0.1519, 0.7894], ["Ti", 0.4036, 0.3036, 0.7966], ["O", 0.777, 0.7817, 0.9048], ["Ti", 0.2887, 0.9708, 0.5854], ["Sc", 0.7545, 0.0741, 0.7704], ["Sc", 0.1675, 0.1788, 0.5836], ["O", 0.3549, 0.9465, 0.9494], ["O", 0.1762, 0.4475, 0.8796], ["O", 0.2841, 0.273, 0.5517], ["O", 0.2096, 0.842, 0.5626], ["O", 0.3607, 0.6796, 0.5966], ["O", 0.8879, 0.1062, 0.5453], ["O", 0.7901, 0.3781, 0.9591], ["O", 0.1965, 0.3194, 0.7189], ["O", 0.1233, 0.2755, 0.9264], ["O", 0.9844, 0.2533, 0.749], ["Ti", 0.1987, 0.4592, 0.7451], ["O", 0.8669, 0.8665, 0.9895], ["Ti", 0.8636, 0.7488, 0.7129], ["O", 0.7673, 0.864, 0.5472], ["O", 0.9386, 0.6677, 0.669], ["O", 0.4285, 0.5383, 0.5489], ["O", 0.6116, 0.6297, 0.8517], ["O", 0.931, 0.1875, 0.9455], ["O", 0.2998, 0.7373, 0.7828], ["Ti", 0.5102, 0.8841, 0.6366], ["O", 0.5286, 0.8453, 0.692], ["O", 0.3545, 0.0361, 0.862], ["O", 0.0287, 0.7181, 0.7751], ["Sc", 0.1498, 0.6628, 0.9156], ["O", 0.8337, 0.2516, 0.6268], ["O", 0.1775, 0.6027, 0.6228], ["O", 0.1284, 0.0986, 0.9696], ["O", 0.6841, 0.3611, 0.7675], ["O", 0.3535, 0.0127, 0.5387], ["O", 0.5965, 0.163, 0.7773], ["O", 0.0494, 0.4997, 0.7275], ["O", 0.2546, 0.65, 0.8574], ["O", 0.1032, 0.8007, 0.6386], ["O", 0.7154, 0.0283, 0.8326], ["Ti", 0.6908, 0.0535, 0.8872], ["O", 0.2197, 0.6187, 0.5269], ["O", 0.361, 0.8865, 0.6278], ["Ti", 0.4804, 0.0615, 0.757], ["Ti", 0.4465, 0.1568, 0.6428], ["Ti", 0.8354, 0.4835, 0.854], ["Sc", 0.2965, 0.3284, 0.9144], ["Ti", 0.0891, 0.8951, 0.8762], ["O", 0.1466, 0.0418, 0.8754], ["O", 0.9211, 0.0304, 0.7839], ["Ti", 0.2882, 0.509, 0.8431], ["O", 0.7099, 0.2391, 0.5506], ["O", 0.1078, 0.5999, 0.9741], ["O", 0.0173, 0.2621, 0.5852], ["O", 0.514, 0.3252, 0.837], ["O", 0.9007, 0.4337, 0.7951], ["Ti", 0.8428, 0.9678, 0.5719], ["O", 0.4528, 0.3527, 0.5092], ["Ti", 0.4876, 0.6979, 0.5577], ["O", 0.6257, 0.9721, 0.7492], ["O", 0.6036, 0.6462, 0.5227], ["O", 0.594, 0.0535, 0.5317], ["O", 0.318, 0.1128, 0.6203], ["Sc", 0.6696, 0.2687, 0.8256], ["O", 0.8705, 0.6049, 0.7374], ["O", 0.494, 0.2309, 0.5886], ["O", 0.7592, 0.2078, 0.719], ["O", 0.8194, 0.5823, 0.899], ["O", 0.3039, 0.6554, 0.9429], ["Sc", 0.9547, 0.867, 0.7901], ["O", 0.3829, 0.4401, 0.8812], ["O", 0.6187, 0.2072, 0.6567], ["Sc", 0.3731, 0.7855, 0.9168], ["O", 0.968, 0.5099, 0.6245], ["Sc", 0.5923, 0.2628, 0.722], ["O", 0.1235, 0.8659, 0.8187], ["Ti", 0.0344, 0.6611, 0.6216], ["Ti", 0.3916, 0.7979, 0.7424], ["Ti", 0.0601, 0.389, 0.6099], ["O", 0.0007, 0.3544, 0.6706], ["Sc", 0.6568, 0.6588, 0.9174], ["O", 0.1326, 0.1442, 0.5197], ["Sc", 0.2608, 0.7486, 0.6406], ["O", 0.9349, 0.9343, 0.62], ["Ti", 0.6497, 0.83, 0.7359], ["O", 0.9319, 0.8518, 0.8549], ["O", 0.4415, 0.7857, 0.8579], ["Ti", 0.4987, 0.6924, 0.8227], ["O", 0.1424, 0.016, 0.5945], ["O", 0.8233, 0.4209, 0.7036], ["O", 0.3922, 0.942, 0.7569], ["O", 0.5247, 0.7552, 0.9391]]}, "structure_after_r2scan": {"lattice_angstrom": [[12.219, 0.0, 0.0], [0.0, 12.219, 0.0], [0.0, 0.0, 31.053]], "sites_fractional": [["In", 0.009, 0.0378, 0.4915], ["In", 0.2412, 0.2261, 0.4834], ["In", 0.9946, 0.4613, 0.5013], ["In", 0.2554, 0.7627, 0.4993], ["In", 0.4724, 0.9671, 0.4951], ["In", 0.7484, 0.2689, 0.484], ["In", 0.5063, 0.521, 0.4884], ["In", 0.7352, 0.7516, 0.4972], ["As", 0.1253, 0.3743, 0.4424], ["As", 0.3853, 0.1163, 0.441], ["As", 0.128, 0.8845, 0.4477], ["As", 0.3675, 0.6339, 0.441], ["As", 0.6258, 0.3931, 0.4386], ["As", 0.8675, 0.1285, 0.4392], ["As", 0.6204, 0.8724, 0.4427], ["As", 0.8829, 0.6229, 0.4553], ["In", 1.0, 0.2512, 0.3924], ["In", 0.2506, 0.9982, 0.3932], ["In", 0.004, 0.7511, 0.3985], ["In", 0.2516, 0.5026, 0.3936], ["In", 0.5024, 0.2526, 0.3934], ["In", 0.7446, 0.9953, 0.3931], ["In", 0.4989, 0.7481, 0.3929], ["In", 0.7639, 0.513, 0.3944], ["As", 0.125, 0.125, 0.3443], ["As", 0.375, 0.375, 0.3443], ["As", 0.125, 0.625, 0.3443], ["As", 0.375, 0.875, 0.3443], ["As", 0.625, 0.125, 0.3443], ["As", 0.875, 0.375, 0.3443], ["As", 0.625, 0.625, 0.3443], ["As", 0.875, 0.875, 0.3443], ["In", 0.0, 0.0, 0.2951], ["In", 0.25, 0.25, 0.2951], ["In", 0.0, 0.5, 0.2951], ["In", 0.25, 0.75, 0.2951], ["In", 0.5, 0.0, 0.2951], ["In", 0.75, 0.25, 0.2951], ["In", 0.5, 0.5, 0.2951], ["In", 0.75, 0.75, 0.2951], ["As", 0.125, 0.375, 0.2459], ["As", 0.375, 0.125, 0.2459], ["As", 0.125, 0.875, 0.2459], ["As", 0.375, 0.625, 0.2459], ["As", 0.625, 0.375, 0.2459], ["As", 0.875, 0.125, 0.2459], ["As", 0.625, 0.875, 0.2459], ["As", 0.875, 0.625, 0.2459], ["In", 0.0, 0.25, 0.1967], ["In", 0.25, 0.0, 0.1967], ["In", 0.0, 0.75, 0.1967], ["In", 0.25, 0.5, 0.1967], ["In", 0.5, 0.25, 0.1967], ["In", 0.75, 0.0, 0.1967], ["In", 0.5, 0.75, 0.1967], ["In", 0.75, 0.5, 0.1967], ["As", 0.125, 0.125, 0.1476], ["As", 0.375, 0.375, 0.1476], ["As", 0.125, 0.625, 0.1476], ["As", 0.375, 0.875, 0.1476], ["As", 0.625, 0.125, 0.1476], ["As", 0.875, 0.375, 0.1476], ["As", 0.625, 0.625, 0.1476], ["As", 0.875, 0.875, 0.1476], ["In", 0.0054, 0.9938, 0.0981], ["In", 0.2426, 0.2563, 0.0981], ["In", 0.0038, 0.4938, 0.0979], ["In", 0.2508, 0.751, 0.0978], ["In", 0.4967, 0.0038, 0.0981], ["In", 0.7478, 0.2501, 0.0968], ["In", 0.4996, 0.4983, 0.0989], ["In", 0.7497, 0.7533, 0.0973], ["As", 0.1382, 0.391, 0.0448], ["As", 0.3632, 0.1248, 0.0489], ["As", 0.1172, 0.8587, 0.0452], ["As", 0.3864, 0.6334, 0.0502], ["As", 0.6013, 0.3617, 0.0469], ["As", 0.8907, 0.1319, 0.052], ["As", 0.6291, 0.8893, 0.0487], ["As", 0.8657, 0.61, 0.0519], ["In", 0.0311, 0.2401, 0.0016], ["In", 0.2393, 0.9955, 0.0017], ["In", 0.9881, 0.7195, 0.9992], ["In", 0.2593, 0.5451, 0.9922], ["In", 0.437, 0.2801, 0.997], ["In", 0.7581, 0.0192, 0.0033], ["In", 0.5386, 0.7324, 0.0041], ["In", 0.7284, 0.4937, 0.0041], ["Ti", 0.9009, 0.7075, 0.8757], ["O", 0.0448, 0.1071, 0.6807], ["O", 0.8155, 0.2215, 0.8009], ["Ti", 0.404, 0.329, 0.5651], ["O", 0.5302, 0.0277, 0.6252], ["O", 0.7269, 0.7761, 0.6909], ["O", 0.7908, 0.8177, 0.7652], ["Ti", 0.2904, 0.5744, 0.5758], ["O", 0.4586, 0.3368, 0.7484], ["O", 0.1286, 0.1201, 0.7925], ["O", 0.1772, 0.3135, 0.6285], ["Ti", 0.0648, 0.8694, 0.5833], ["O", 0.7068, 0.2109, 0.8883], ["O", 0.0068, 0.2112, 0.8558], ["O", 0.9892, 0.9779, 0.9186], ["Ti", 0.4057, 0.0592, 0.9148], ["O", 0.051, 0.6816, 0.86], ["Ti", 0.048, 0.3412, 0.8818], ["Ti", 0.8203, 0.3382, 0.7562], ["O", 0.8753, 0.3423, 0.5236], ["Ti", 0.2526, 0.1126, 0.8307], ["Ti", 0.9314, 0.5046, 0.6872], ["O", 0.0008, 0.7243, 0.5729], ["Ti", 0.2903, 0.3832, 0.66], ["Ti", 0.7547, 0.1648, 0.6601], ["O", 0.8227, 0.0346, 0.6862], ["O", 0.9749, 0.7517, 0.9304], ["O", 0.7738, 0.006, 0.9306], ["O", 0.3263, 0.3936, 0.9708], ["O", 0.6888, 0.4313, 0.8499], ["O", 0.9582, 0.8714, 0.7152], ["O", 0.6664, 0.636, 0.9798], ["O", 0.1516, 0.5614, 0.7916], ["Ti", 0.9757, 0.5774, 0.7786], ["O", 0.2683, 0.2403, 0.8539], ["O", 0.0811, 0.4494, 0.5583], ["O", 0.2845, 0.502, 0.7], ["O", 0.3394, 0.4363, 0.6042], ["Ti", 0.8656, 0.8805, 0.932], ["O", 0.1852, 0.8334, 0.9066], ["O", 0.5608, 0.5094, 0.9155], ["Ti", 0.9542, 0.9849, 0.6759], ["Ti", 0.9886, 0.1608, 0.7984], ["O", 0.2774, 0.4014, 0.7912], ["O", 0.8753, 0.6241, 0.8242], ["O", 0.3874, 0.2, 0.9361], ["O", 0.9764, 0.9212, 0.5396], ["Ti", 0.5304, 0.4844, 0.8628], ["Ti", 0.6162, 0.1231, 0.5765], ["O", 0.3017, 0.7579, 0.7009], ["O", 0.6998, 0.1748, 0.9796], ["O", 0.5474, 0.0308, 0.9068], ["Ti", 0.0632, 0.2479, 0.7009], ["O", 0.5607, 0.792, 0.6001], ["Ti", 0.0518, 0.1152, 0.9199], ["O", 0.4006, 0.2942, 0.6644], ["O", 0.4685, 0.1193, 0.7062], ["O", 0.9198, 0.4094, 0.8856], ["Ti", 0.1681, 0.7169, 0.8111], ["O", 0.7417, 0.0633, 0.6055], ["O", 0.5343, 0.7542, 0.7699], ["Ti", 0.8563, 0.235, 0.5675], ["Ti", 0.7799, 0.2475, 0.9423], ["O", 0.4219, 0.8057, 0.5213], ["O", 0.4206, 0.5548, 0.8191], ["O", 0.3707, 0.1496, 0.789], ["Ti", 0.3976, 0.3023, 0.7964], ["O", 0.7714, 0.7882, 0.9036], ["Ti", 0.2854, 0.9705, 0.5859], ["Sc", 0.7505, 0.0768, 0.7725], ["Sc", 0.1587, 0.1759, 0.5811], ["O", 0.3496, 0.9529, 0.9513], ["O", 0.1584, 0.4373, 0.8719], ["O", 0.2793, 0.2636, 0.5483], ["O", 0.2085, 0.8397, 0.5643], ["O", 0.3661, 0.6888, 0.5999], ["O", 0.8809, 0.1018, 0.5425], ["O", 0.7841, 0.3837, 0.9593], ["O", 0.1942, 0.3225, 0.714], ["O", 0.1197, 0.2781, 0.9274], ["O", 0.982, 0.257, 0.7505], ["Ti", 0.1983, 0.4602, 0.743], ["O", 0.8613, 0.8694, 0.9889], ["Ti", 0.8599, 0.7491, 0.7119], ["O", 0.7658, 0.8644, 0.5465], ["O", 0.9321, 0.6682, 0.6681], ["O", 0.4319, 0.5673, 0.5469], ["O", 0.589, 0.6358, 0.8518], ["O", 0.9281, 0.195, 0.9443], ["O", 0.3101, 0.7385, 0.7863], ["Ti", 0.5055, 0.8829, 0.6395], ["O", 0.5176, 0.8382, 0.6956], ["O", 0.3489, 0.0286, 0.8633], ["O", 0.0296, 0.7212, 0.7748], ["Sc", 0.1423, 0.6713, 0.9156], ["O", 0.8217, 0.2603, 0.6252], ["O", 0.1788, 0.6028, 0.6221], ["O", 0.122, 0.1006, 0.9721], ["O", 0.6795, 0.364, 0.7672], ["O", 0.3466, 0.016, 0.5392], ["O", 0.5939, 0.1649, 0.778], ["O", 0.0478, 0.4988, 0.7274], ["O", 0.2462, 0.6484, 0.858], ["O", 0.0976, 0.7983, 0.6388], ["O", 0.7096, 0.0298, 0.8337], ["Ti", 0.6843, 0.0593, 0.8878], ["O", 0.2174, 0.6167, 0.5298], ["O", 0.3571, 0.8889, 0.6298], ["Ti", 0.4796, 0.0611, 0.7574], ["Ti", 0.4421, 0.1518, 0.644], ["Ti", 0.8244, 0.4906, 0.8528], ["Sc", 0.2859, 0.3277, 0.9131], ["Ti", 0.0858, 0.9034, 0.8755], ["O", 0.1412, 0.0497, 0.8762], ["O", 0.9172, 0.0332, 0.784], ["Ti", 0.2768, 0.5083, 0.8401], ["O", 0.7012, 0.2321, 0.5485], ["O", 0.1013, 0.6024, 0.9732], ["O", 0.0077, 0.2521, 0.5856], ["O", 0.5066, 0.3295, 0.8365], ["O", 0.8965, 0.4382, 0.7955], ["Ti", 0.8409, 0.9676, 0.5714], ["O", 0.4601, 0.3651, 0.5165], ["Ti", 0.4914, 0.7097, 0.5573], ["O", 0.6239, 0.9733, 0.7491], ["O", 0.6061, 0.6561, 0.5216], ["O", 0.5896, 0.0404, 0.5337], ["O", 0.314, 0.1105, 0.6213], ["Sc", 0.6628, 0.2755, 0.8261], ["O", 0.8714, 0.6079, 0.7378], ["O", 0.4911, 0.2178, 0.5892], ["O", 0.7588, 0.2097, 0.7196], ["O", 0.8073, 0.5911, 0.8969], ["O", 0.2964, 0.6631, 0.943], ["Sc", 0.9538, 0.8696, 0.7894], ["O", 0.3676, 0.4436, 0.8802], ["O", 0.6147, 0.2095, 0.6586], ["Sc", 0.3671, 0.7946, 0.9188], ["O", 0.9669, 0.5096, 0.6262], ["Sc", 0.5906, 0.265, 0.723], ["O", 0.123, 0.8696, 0.8182], ["Ti", 0.0338, 0.6586, 0.621], ["Ti", 0.3915, 0.8037, 0.7408], ["Ti", 0.0499, 0.3848, 0.6081], ["O", 0.9964, 0.3487, 0.6702], ["Sc", 0.6464, 0.6657, 0.9156], ["O", 0.1224, 0.1415, 0.518], ["Sc", 0.2561, 0.7511, 0.6418], ["O", 0.9327, 0.9339, 0.6197], ["Ti", 0.6483, 0.8289, 0.739], ["O", 0.9306, 0.8569, 0.8543], ["O", 0.4279, 0.7945, 0.8595], ["Ti", 0.4729, 0.6985, 0.8225], ["O", 0.1383, 0.0144, 0.5944], ["O", 0.8217, 0.4224, 0.7044], ["O", 0.3858, 0.945, 0.7572], ["O", 0.5192, 0.7633, 0.9395]]}, "definitions": "The barrier for holes is the channel's valence edge less the insulator's, and that for electrons is the insulator's conduction edge less the channel's. By our own rule, the glass's valence edge passes over one filled level for every 20 anions, which in oxides usually puts it 0.2 to 0.7 eV under the highest, and with nitrogen can put it further. Its conduction edge passes over up to as many empty levels that are spread over fewer than ten atoms.", "run_times": ["r²SCAN and HSE06 on the channel's crystal in our DFT code (8 atoms): 52 s on 16 vCPUs (AMD EPYC).", "melt, quench and vibrations of the glass with PET-MAD, 6 runs (116 atoms): 2,890 to 3,212 s each on 4 vCPUs (AMD EPYC).", "r²SCAN relaxation of the glass in our DFT code, 6 runs (116 atoms): 188 to 432 s each on 16 vCPUs (AMD EPYC, Intel Xeon).", "levels of the glass in our DFT code, once with HSE06 and twice with dielectric-dependent PBE0, 6 runs (116 atoms): 326 to 582 s each on 16 vCPUs (AMD EPYC, Intel Xeon).", "melt and quench of the insulator on the channel with PET-MAD, 10 runs (245 atoms): 967 to 2,155 s each on 16 vCPUs (AMD EPYC).", "r²SCAN relaxation of the stack in our DFT code, 10 runs (245 atoms): 308 to 577 s each on 16 vCPUs (AMD EPYC, Intel Xeon)."]}